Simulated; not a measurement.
{"formula": "AgZn2Al", "space_group": "R-3m", "property": "plasma frequency and Fermi velocity", "method": {"name": "r²SCAN", "program": "The DFT code and BoltzTraP2 26.3.1", "known_error": "In our tests on 28 metals, its plasma frequencies missed the measured ones by 13% in the median and were mostly too high, most of all in the magnets Fe and FeSn, at 1.7 and 2.6 times the measured."}, "notes": ["BoltzTraP2 interpolated the bands from 6860 irreducible k-points. The sums over the Fermi surface are at 300 K, without spin–orbit coupling. The plasma frequency is Drude's, unscreened. All electrons are taken to have one mean free path λ, which isn't calculated. Correlations that make electrons heavier are left out."], "values": {"plasma_frequency_eV": 8.2, "rms_fermi_velocity_1e5_m_per_s": 12.1, "resistivity_times_mean_free_path_1e-16_ohm_m2": 9.21, "lowest_plasma_frequency_eV": 7.5, "highest_plasma_frequency_eV": 8.53, "resistivity_times_mean_free_path_along_best_axis_1e-16_ohm_m2": 8.42, "resistivity_times_mean_free_path_along_worst_axis_1e-16_ohm_m2": 11.3}, "structure": {"cell": {"a": 2.874, "c": 25.985}, "sites": [["Ag", "3a", 0, 0, 0], ["Zn", "6c", 0, 0, 0.2492], ["Al", "3b", 0, 0, 0.5]], "relaxed_in": "r²SCAN", "starting_structure": "a calculated one from the Alexandria database"}, "ground_state": {"method": "r²SCAN", "program": "dft", "energy_above_hull_meV_per_atom": 38, "magnetic_order": "none"}, "notes_on_the_results": {"notes": ["The plasma frequency is 8.53 eV in the ab plane and 7.50 along c, with a root mean square of 8.20. On their own k-mesh, these sums have 0.27 states per eV and atom at the Fermi level.", "The resistivity times λ is 8.42 × 10⁻¹⁶ Ω m² in the ab plane and 11.3 along c, with a harmonic mean of 9.21."]}, "run_times": {"this_property": ["r²SCAN single point with band energies, 6 runs (4 atoms, 784 k-points): from 8 s (bands at 140 k-points) to 12 s (bands at 320 k-points) on 4 vCPUs (AMD EPYC), summing to 64 s.", "r²SCAN single point with band energies, 7 runs (4 atoms, 784 k-points): from 6 s (bands at 1,237 k-points) to 10 s (bands at 1,715 k-points) on 16 vCPUs (AMD EPYC), summing to 55 s.", "BoltzTraP2, band interpolation and Boltzmann transport, 4 runs (4 atoms): from 6 s (2 bands, 140 irreducible k-points) to 39 s (3 bands, 2,475 irreducible k-points) on 4 vCPUs (AMD EPYC), summing to 63 s.", "BoltzTraP2, band interpolation and Boltzmann transport (4 atoms, 3 bands, 6,860 irreducible k-points): 4.4 min on 32 vCPUs (AMD EPYC).", "Together these used 2.7 vCPU-hours."]}}